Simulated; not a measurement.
{"formula": "YAuS2", "space_group": "C2/c", "property": "electric field gradients and quadrupole couplings", "method": {"name": "r²SCAN+rVV10", "program": "dft", "known_error": "These runs use's own PAW data, which differ from the ground state's."}, "notes": ["The gradients are for atoms at rest. Vzz is the tensor's principal value of largest size. A coupling is the size of eQVzz/h, for the isotope's tabulated quadrupole moment Q (Stone, IAEA, INDC(NDS)-0833, 2021).", "Spin–orbit coupling is left out, which can move the gradients at and beside Au. In our tests it moved some heavy elements' by next to nothing, and Bi's in Bi₂Se₃ by over half.", "The remaining notes are on the crystal's structure and ground state.", "The gap in r²SCAN+rVV10 is typically 20 to 30% too narrow, by our tests.", "With spin–orbit coupling a gap in r²SCAN+rVV10 is usually too narrow, so it needn't be nearer the real one than the gap without."], "caution": "The crystal's structure or ground state is in some doubt; see the notes after the results.", "values": {"sites": {"Y": {"Vzz_1e21_V_per_m2": 2.91, "asymmetry": 0.43}, "Au": {"Vzz_1e21_V_per_m2": -48.2, "asymmetry": 0.11, "Vzz_axis": "towards a neighbouring S", "isotope": "197Au", "quadrupole_coupling_size_MHz": 637, "highest_NQR_line_MHz": 319}, "S": {"Vzz_1e21_V_per_m2": 7.62, "asymmetry": 0.09, "isotope": "33S", "quadrupole_coupling_size_MHz": 12.8, "highest_NQR_line_MHz": 6.41}}}, "structure": {"cell": {"a": 13.744, "b": 4.064, "c": 7.145, "beta": 101.89}, "sites": [["Y", "4c", 0.25, 0.25, 0], ["Au", "4a", 0, 0, 0], ["S", "8f", 0.1473, 0.2532, 0.6308]], "relaxed_in": "r²SCAN+rVV10", "starting_structure": "a calculated one from the Alexandria database"}, "ground_state": {"method": "r²SCAN+rVV10", "program": "dft", "energy_above_hull_meV_per_atom": 65, "magnetic_order": "none"}, "notes_on_the_results": {"notes": ["Among the atoms of Au, Vzz lies along 2 different directions.", "By Löwdin's projections in the DFT code, Au's d orbitals hold 9.69 electrons, and dxy + dx²−y² − (dxz + dyz)/2 − dz² is +0.24, with z along the axis of Vzz. These counts move charge from anions to cations, so they compare only between sites with like neighbours, and to about 0.03 electron. A positive imbalance makes Vzz more positive, but uneven p orbitals, which aren't counted, often outweigh it.", "The gradient at Au is less sure than the known error says. Those of linear gold(I) were 11 to 38% too small, and those of square-planar gold(III) up to 1.9 mm/s off, most of all where the measured one is near zero.", "The remaining notes are on the crystal's structure and ground state.", "Another structure of this formula, one built by analogy with a form of YCuS₂, in space group Pnma, lies 24 meV per atom below the crystal."]}, "run_times": {"this_property": ["r²SCAN+rVV10 single point with electric field gradients (8 atoms, 225 k-points): 15 s on 4 vCPUs (Intel Xeon).", "r²SCAN+rVV10 single point (8 atoms, 225 k-points): 14 s on 4 vCPUs (AMD EPYC).", "Together these used 1.9 vCPU-minutes."]}}